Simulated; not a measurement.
{"formula": "Nb0.25Tb0.75B2", "space_group": "P6/mmm", "property": "random alloy", "of": {"alloy": "Nb1-xTbxB2", "x": 0.75}, "method": {"name": "r²SCAN on a special quasirandom cell of 60 atoms, at 0 K and without the entropy of mixing", "program": "Our DFT code, and icet 4.0 for the arrangement", "known_error": "We have no test on such alloys, and in our tests on eight alloys of two metals, the mixing energy missed the measured or fitted one by 17 meV per atom on average, and by 48 in Cu–Au."}, "notes": ["Holding 4f in the core leaves false steps in volume: in our tests on insulators it was about 2% too large with Pr or Nd and 1 to 2% too small with Dy to Tm, against about 0.5% too large with La, Y or Lu. So the end members' difference in size, and the mixing energy that comes from it, can be far off where that difference is small.", "The distances are means over each shared site's 12 nearest atoms.", "Tb is calculated as trivalent, with its 4f electrons held in the core, so their moment and levels are left out. Its PAW file is pslibrary's, regenerated with an added f projector that was set by agreement with VASP.", "Holding 4f in the core leaves false steps in formation energy from one lanthanide to the next. Gd's and Lu's, with 4f in the valence, are 0.15 and 0.2 too weak on that scale. The steps are smaller in alloys. A frozen 4f shell overstates the lanthanides' contraction."], "values": {"mixing_energy_meV_per_atom": -17.0, "interaction_parameter_eV_per_shared_site": -0.271, "formation_energy_eV_per_atom": -0.667, "density_g_per_cm3": 7.99, "volume_Å3_per_atom": 11.36, "volume_above_vegards_law_percent": -1.0, "mean_nearest_neighbour_distances_Å": {"Nb–B": 2.6, "Tb–B": 2.67}}, "structure": {"cell": {"a": 3.236, "c": 3.759}, "sites": [[{"Nb": 0.25, "Tb": 0.75}, "1a", 0, 0, 0], ["B", "2d", "1/3", "2/3", 0.5]], "relaxed_in": "r²SCAN", "starting_structure": "one between the relaxed NbB2 and TbB2, both begun in the structure of NbB2, which is a calculated one from the Materials Project"}, "ground_state": {"method": "r²SCAN", "program": "our DFT code", "energy_above_hull_meV_per_atom": 39}, "notes_on_the_results": {"notes": ["Among measured and predicted phases the hull is of Tb2B5 (P2_1/c) and TbNbB3 (P2_1/m), and lies 56 meV per atom below the end members in this structure, from which the mixing energy is taken.", "The mixing energy takes the end members on their usual meshes, and would be −17.2 meV per atom with them on the cell's own k-points. In our tests on small cells of metals, the k-points left errors of up to 4 meV per atom in the mixing energy.", "Neither end member was found to have moments outside the 4f shells of Tb, which are held in the core, and the cell was calculated without spin.", "The structure is the supercell's average, in NbB2's symmetry, and the atoms lie up to 0.14 Å from its sites. A learned potential took the relaxation's first steps, and DFT finished it.", "The formation energy is relative to bcc Nb, hcp Tb (taken without spin, though weak 5d moments would lower that metal by about 20 meV per atom in r²SCAN with 4f frozen) and α-rhombohedral B."]}, "run_times": {"this_property": ["Our DFT code, r²SCAN single point, 5 runs (3 atoms): from 2 s (11×11×11 k-mesh, light settings) to 18 s (3,000 k-points) on 4 vCPUs (AMD EPYC), summing to 30 s.", "Our DFT code, r²SCAN relaxation, 2 runs (3 atoms, 6 steps): 4 s (1,584 k-points) and 8 s (8,820 k-points) on 4 vCPUs (AMD EPYC).", "Our DFT code, r²SCAN single point with band energies (3 atoms, 2,028 k-points, bands at 540 k-points): 6 s on 4 vCPUs (AMD EPYC).", "The learned potential PET-OMat, first guess at the structure, which DFT may not use (3 atoms): 10 s on 4 vCPUs (AMD EPYC).", "Our DFT code, r²SCAN single point, 6 runs (3 atoms): from 4 s (1,089 k-points, spin-polarised, light settings) to 26 s (3,000 k-points) on 4 vCPUs, summing to 51 s.", "Our DFT code, r²SCAN single point (60 atoms, 150 k-points): 1.9 min on 16 vCPUs (AMD EPYC).", "Our DFT code, r²SCAN relaxation, 4 runs (3 atoms): from 6 s (448 k-points, 2 steps) to 14 s (6,800 k-points, 6 steps) on 4 vCPUs, summing to 35 s.", "Our DFT code, r²SCAN relaxation (60 atoms, 4×4×4 k-mesh, 6 steps): 1.8 min on 16 vCPUs (AMD EPYC).", "Our DFT code, r²SCAN single point with band energies (3 atoms, 1,440 k-points, bands at 414 k-points): 7 s on 4 vCPUs (AMD EPYC).", "The learned potential PET-OMat, relaxations of the shaken end members, with the choice of their supercell (60 atoms): 26 s on 4 vCPUs (AMD EPYC).", "icet and the learned potential PET-OMat, search for a special quasirandom structure, and its relaxation to start DFT from (60 atoms): 90 s on 4 vCPUs (AMD EPYC).", "Together these used 76 vCPU-minutes.", "Its runs, timed or not, include those on its pure end members."]}}